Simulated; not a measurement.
{"fragment": "HCOO", "formula": "CHO2", "covered_by": "(EtCp)*, 4 in the cell, or 2.3 a nm²", "abbreviations": {"EtCp": "ethylcyclopentadienyl, C7H9"}, "face": "Mo(110)", "about": "Part of a network of reactions for the thermal atomic layer deposition of Mo on itself. The slab was cut from the crystal at rev-vdW-DF2's lattice (a = 3.149 Å), and is 6.7 Å thick, with its lowest 50% of atoms held. In rev-vdW-DF2's tests of this slab with Cl, CO and an adatom, a finer k-mesh than the energies' moved an energy of adsorption by up to 0.03 eV (1.5%), a wider cell (where the site was the same) by 0.02 eV (0.8%), and more held layers by 0.02 eV (0.9%), where the percentages are of those energies' mean size. ", "method": "Plane-wave PAW DFT in our DFT code. rev-vdW-DF2 made the structures and vibrations, from starts that learned potentials proposed, and r²SCAN+rVV10, optB88-vdW and RPBE are single points on those structures. optB88-vdW is close kin to rev-vdW-DF2, so their agreement shows little. RPBE has no dispersion, so it binds large fragments too weakly, to the slab and to each other. A star marks what is adsorbed. Energies are electronic, with no zero-point energy unless they say so. PET-MAD ran with D3 dispersion. The slab is Mo100, with its lowest 50 atoms held, in a cell of 1.75 nm² by 25 Å, with a dipole correction. Its k-mesh is 2×2 shifted for structures and 3×3 for energies, which are extrapolated from a Gaussian smearing of 0.2 eV. Each energy had a search for lower electronic states. rev-vdW-DF2's also tested for a magnet, and the other methods have spin only where it found one. In a bond or a structure the slab's atoms are marked (s) and the layer's (l), and z is from the slab's highest atom under the layer alone. Atoms count as bonded within 1.22 times the sum of their covalent radii plus 0.1 Å, and hollows of different stacking aren't told apart. Wavenumbers are with the slab held still, so by the reduced mass the stretch of a bond to one of its atoms is too low, by up to about half where that atom is much the lighter. The layer is held still too, so the stretch of a heavy atom's bond to one of its light atoms can be several times too low. The layer's copies are spectators, and whatever the equation names is added to them. Every structure has that same count, which stay whole on the slab but are arranged anew, and its energy is taken against the layer alone, as its own search arranged it, which needn't be the lowest way. What is added can squeeze the spectators into the rest of a small cell, which can cost more than on a wide face at this coverage. Only a metal atom that is added, bare or in a complex, may bond to spectators, and not if one of its ligands is their like. Any other bond to one counts as another species, and so as another step. Whether such a layer would form, or last at a process's temperature, isn't tested here.", "the_layer_alone_in_rev-vdW-DF2": {"copies_by_their_bonds": {"C to 1 Mo; C to 2 Mo (×4)": 3, "C to 1 Mo (×2); C to 2 Mo; C to 3 Mo (×2)": 1}}, "known_errors": ["Against 9 binding energies of H, O and small molecules on Ru, Rh and Ir, derived from measurements, the mean absolute error was 0.33 eV (29% of the mean size) in rev-vdW-DF2, 0.49 (43%) in r²SCAN+rVV10, 0.33 (29%) in optB88-vdW and 0.29 (25%) in RPBE. In rev-vdW-DF2, all of them were too strong. RPBE's error is mostly that of NH₃ and two alkanes, which it binds too weakly or not at all. In rev-vdW-DF2, 7 differences between them of over 0.2 eV (0.61 on average) were 25% off, and 100% had the right sign. So rev-vdW-DF2 missed our pass mark (0.2 eV and 25%, with differences under 50% off and 85% right in sign). Trends between faces are barely tested. No measured case had a halogen, a precursor or a large ligand, or was on Mo or a compound.", "That check is of clean faces. Among spectators only two values were checked, water's binding among O on Ru and CO's barrier to burning among O on Rh (with 0.44 of a layer, against the measured 0.5), and the mean absolute error was 0.18 eV (20% of the mean size) in rev-vdW-DF2, 0.33 (37%) in r²SCAN+rVV10, 0.18 (21%) in optB88-vdW and 0.27 (30%) in RPBE. These are too few for a pass.", "A lower arrangement may exist. A fragment that is no step's reactant has seldom had such a start.", "Of 161 random states and tops on covered faces, a search twice as long from another seed found one lower by over 0.1 eV for 29 (18%), by 1.12 eV at most, and only a higher one for 25. It found one for 1 of the 2 that had none.", "In 14 random cases with no spin in the narrower cells, VASP's r²SCAN+rVV10 gave the saddles' heights over their two ends within 0.008 eV of this program's on average (1.0% of their mean size), and 0.04 eV at worst."], "search": "The learned potential PET-MAD relaxed 73 starts, and then 32 changes to the lowest. Some were set aside, as it bonded to a spectator (1 start). Another learned potential relaxed the lowest again. DFT relaxed 4 of the proposed structures.", "reaction": "2 H2O(g) + CH4(g) → HCOO* + 3.5 H2(g)", "its_energy_eV": {"covered": {"rev-vdW-DF2": -0.09, "r²SCAN+rVV10": -0.09, "optB88-vdW": -0.21, "RPBE": 1.46, "range": "1.67 eV, 361% of their mean size (0.12 eV without RPBE)", "signs": "differ, but only by RPBE's"}, "clean": {"rev-vdW-DF2": -0.16, "r²SCAN+rVV10": -0.11, "optB88-vdW": -0.26, "RPBE": 0.98}}, "rise_from_the_clean_face_eV": {"rev-vdW-DF2": 0.07, "r²SCAN+rVV10": 0.02, "optB88-vdW": 0.04, "RPBE": 0.48, "range": "0.46 eV, 302% of their mean size (0.05 eV without RPBE)", "signs": "too near zero to tell"}, "in_rev-vdW-DF2": {"bonded": "O to 2 Mo (×2); C to 2 Mo", "bonded_on_the_clean_face": "O to 2 Mo (×2); C to 2 Mo", "bonds_to_the_slab_Å": {"O1–Mo(s)": [2.15, 2.2], "C2–Mo(s)": [2.25, 2.56], "O4–Mo(s)": [2.18, 2.2]}, "own_bonds_Å": {"O1–C2": 1.37, "C2–H3": 1.1, "C2–O4": 1.37}, "bader_charge_e": -1.34, "bader_charges_e": {"O1": -1.1, "C2": 0.84, "H3": 0.04, "O4": -1.11}, "work_function_eV": {"the_layer_alone": 3.34, "with_it": 3.43}, "wavenumbers_cm-1": "173 231 266 351 378 463 588 827 1061 1082 1298 2978", "to_the_nearest_spectators_Å": ["H3–H(l) 1.92", "O1–C(l) 2.86", "O1–H(l) 2.92"], "structure_Å": "O1 0.00 0.00 1.63; C2 -0.95 0.98 1.77; H3 -1.56 0.82 2.68; O4 -0.57 2.28 1.59; Mo(s) -1.21 -0.17 -0.15; Mo(s) 1.56 -0.20 0.08; Mo(s) -2.02 2.45 -0.03; Mo(s) 0.71 2.46 -0.18; H(l) -3.33 1.53 2.89; C(l) 2.35 -1.59 1.93; H(l) -0.60 -2.77 2.31"}, "notes": ["Some of the clean face's values are from a cell of another width."], "run_times": ["a search for a fragment's layers with the learned potential PET-MAD (244 atoms): 8,285 s on 16 vCPUs (AMD EPYC).", "anneals by molecular dynamics, and relaxations with a learned potential, and not DFT (164 atoms): 132 s on one shared H100.", "relaxations with a learned potential, and not DFT, 2 runs (164 to 168 atoms): 1 to 2 s each on one shared H100.", "rev-vdW-DF2 relaxation of a slab in our DFT code, 8 runs (164 to 168 atoms): 283 to 981 s each on 16 vCPUs (AMD EPYC, Intel Xeon).", "a run of our DFT code that needed more memory, 2 runs (164 to 168 atoms): 347 to 632 s each on 16 vCPUs (AMD EPYC, Intel Xeon).", "rev-vdW-DF2 single point on a slab in our DFT code, with a search for lower electronic states, 2 runs (164 to 168 atoms): 298 to 299 s each on 32 vCPUs (AMD EPYC).", "a search for a fragment's poses with the learned potential PET-MAD (104 atoms): 694 s on 16 vCPUs (Intel Xeon).", "a search for a fragment's poses among spectators with the learned potential PET-MAD (168 atoms): 1,640 s on 16 vCPUs (AMD EPYC).", "rev-vdW-DF2 single point on a slab in our DFT code, with a search for lower electronic states, 2 runs (164 atoms): 218 to 1,869 s each on 16 vCPUs (Intel Xeon).", "r²SCAN+rVV10 single point on a slab in our DFT code, with a search for lower electronic states, 2 runs (164 to 168 atoms): 466 to 633 s each on 16 vCPUs (Intel Xeon).", "optB88-vdW single point on a slab in our DFT code, with a search for lower electronic states, 2 runs (164 to 168 atoms): 138 to 142 s each on 16 vCPUs (AMD EPYC).", "RPBE single point on a slab in our DFT code, with a search for lower electronic states, 2 runs (164 to 168 atoms): 103 to 348 s each on 16 vCPUs (AMD EPYC, Intel Xeon).", "rev-vdW-DF2 force constants of an adsorbate by finite differences in our DFT code (168 atoms): 982 s on 16 vCPUs (AMD EPYC)."]}